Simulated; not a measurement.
{"formula": "Sr2YPaP4", "space_group": "P2/m", "property": "relaxed structure and formation energy", "method": {"name": "r²SCAN+rVV10", "program": "dft", "known_error": "On compounds of Pa to Cm in our tests, with or without rVV10, it missed over 50 measured formation enthalpies by 0.07 to 0.08 eV per atom and 147 volumes by 2.2% on average. Its competing phases and elements may have used any of our builds. Put on one zero, their energies agreed within 0.13 meV per atom in nine of ten, but about one magnetic run in fifty ended in another state."}, "notes": ["A learned potential took the relaxation's first steps, and DFT finished it. No distortion of lower symmetry was looked for, except any that an order of spins or orbitals brings, so the crystal may be unstable against one.", "The values with spin–orbit coupling rest on a further run, with no atom moved. All the others leave it out. With Pa to Cm we haven't tested the coupling's effect on the formation energy against measurement, and it can differ much between functionals and between programs.", "The hull is built from a list of measured and predicted phases of these elements, in the same method. Most of those were relaxed by a learned potential and then loosely by DFT, which in a few left the potential's cell as it was.", "In our tests the cohesive energies of 22 transition metals missed by 0.4 eV per atom on average, and a compound carries its elements' errors in proportion.", "In our tests the cohesive energies of Th to Cm missed by up to 1 eV per atom.", "A label such as Sr1 counts that element's sites, in the structure's order.", "Our list of phases has no other structure of this formula, so none was compared.", "Few compounds of Pa have been made, so a missing competing phase is likelier than usual.", "Protactinium has no stable isotope, so this crystal is radioactive."], "caution": "Some of these results are doubtful; see the notes after them.", "values": {"formation_energy_eV_per_atom": -1.547, "energy_above_hull_meV_per_atom": 8, "cohesive_energy_eV_per_atom": 5.21, "band_gap_eV": 0.55, "gap_is_direct": false, "least_direct_gap_eV": 0.63, "density_g_per_cm3": 5.01, "volume_Å3_per_atom": 25.63, "magnetic_order": "none", "formation_energy_with_spin_orbit_eV_per_atom": -1.555, "band_gap_with_spin_orbit_eV": 0.53, "least_direct_gap_with_spin_orbit_eV": 0.58, "dimensions_of_bonding": 3, "is_polar": false, "nearest_neighbours_Å": {"Pa–P": 2.75, "Y–P": 2.85, "Sr–P": 3.04}, "neighbours": {"Sr1": "6 P (4 at 3.12 and 2 at 3.13 Å) [SrP₆ octahedron, angles 84 to 96°]", "Sr2": "6 P (2 at 3.04 and 4 at 3.06 Å) [SrP₆ octahedron, angles 82 to 98°]", "Y": "6 P (2 at 2.85 and 4 at 2.86 Å) [YP₆ octahedron, angles 84 to 96°]", "Pa": "6 P (2 at 2.75 and 4 at 2.80 Å) [PaP₆ octahedron, angles 84 to 96°]", "P1": "1 Pa at 2.75 Å, 2 Y at 2.86 Å and 3 Sr (2 at 3.06 and 1 at 3.13 Å)", "P2": "2 Pa at 2.80 Å, 1 Y at 2.85 Å and 3 Sr (1 at 3.04 and 2 at 3.12 Å)"}, "lowest_mixture_of_other_formulas": [{"formula": "Sr2PaP3", "space_group": "C2/m", "share_of_atoms": 0.75, "formation_energy_eV_per_atom": -1.445, "structure_is_from": "Alexandria"}, {"formula": "YP", "space_group": "Fm-3m", "share_of_atoms": 0.25, "formation_energy_eV_per_atom": -1.885, "structure_is_from": "the Materials Project"}], "energy_above_that_mixture_meV_per_atom": 8}, "structure": {"cell": {"a": 7.118, "b": 4.158, "c": 7.325, "beta": 108.92}, "sites": [["Sr", "1a", 0, 0, 0], ["Sr", "1e", 0.5, 0.5, 0], ["Y", "1f", 0, 0.5, 0.5], ["Pa", "1g", 0.5, 0, 0.5], ["P", "2m", 0.2502, 0, 0.7182], ["P", "2n", 0.2687, 0.5, 0.284]], "relaxed_in": "r²SCAN+rVV10", "before_relaxation": {"source": "a calculated one from the Alexandria database", "space_group": "P2/m", "cell": {"a": 7.143, "b": 4.176, "c": 7.35, "beta": 108.94}, "sites": [["Sr", "1a", 0, 0, 0], ["Sr", "1e", 0.5, 0.5, 0], ["Y", "1f", 0, 0.5, 0.5], ["Pa", "1g", 0.5, 0, 0.5], ["P", "2m", 0.2502, 0, 0.7175], ["P", "2n", 0.2697, 0.5, 0.2853]]}}, "notes_on_the_results": {"notes": ["With a gap as narrow as this crystal's, r²SCAN+rVV10 can put the wrong valley lowest, as it does in Ge.", "Through its 6 P, Sr1 shares edges with 6 Sr, 4 Y and 2 Pa, and corners with 6 Pa. Through its 6 P, Sr2 shares edges with 6 Sr, 2 Y and 4 Pa, and corners with 6 Y. Through its 6 P, Y shares edges with 6 Sr, 2 Y and 4 Pa, and corners with 6 Sr. Through its 6 P, Pa shares edges with 6 Sr, 4 Y and 2 Pa, and corners with 6 Sr.", "The formation energy is relative to fcc Sr (ferromagnetic in r²SCAN+rVV10, unlike the real metal; the moments lower that metal by about 8 meV per Sr atom), hcp Y (ferromagnetic in r²SCAN+rVV10, unlike the real metal; the moments lower that metal by about 40 meV per Y atom), tetragonal Pa and black P (measured enthalpies usually start from red P or else from white P, which lies higher).", "No moments survive from a start with parallel spins.", "The band gap is indirect, from the zone-boundary point k = (0.5, 0, −0.5) to Γ. The least direct gap lies at Γ. Here k is in the reciprocal axes of the conventional cell.", "Spin–orbit coupling changes the gap by at most a third, and on average narrows the direct gaps by under a third of the least one, so the bands are taken not to be inverted by it.", "At its size, the gap in r²SCAN+rVV10 is typically 20 to 40% too narrow, by our tests, and can be under half the real one."]}, "run_times": {"relaxation_and_ground_state": ["The learned potential PET-MAD, first guess at the structure, which DFT may not use (8 atoms): 13 s on 4 vCPUs (Intel Xeon).", "r²SCAN+rVV10 single point, 3 runs (8 atoms): from 17 s (54 k-points) to 29 s (200 k-points) on 4 vCPUs (Intel Xeon), summing to 64 s.", "r²SCAN+rVV10 single point (8 atoms, 256 k-points): 6 s on 16 vCPUs (Intel Xeon).", "r²SCAN+rVV10 relaxation (8 atoms, 100 k-points, 5 steps): 8 s on 16 vCPUs (Intel Xeon).", "r²SCAN+rVV10 single point with band energies (8 atoms, 120 k-points, bands at 193 k-points): 10 s on 16 vCPUs (Intel Xeon).", "r²SCAN+rVV10 single point with band energies (8 atoms, 120 k-points, bands at 10 k-points): 22 s on 4 vCPUs (Intel Xeon).", "r²SCAN+rVV10+SOC single point with band energies, 2 runs (8 atoms, 54 k-points): 5 s (bands at 11 k-points) and 6 s (with a search for the band edges over many further k-points) on 16 vCPUs (AMD EPYC).", "Together these used 16 vCPU-minutes."]}}